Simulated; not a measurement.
{"formula": "YAu2", "space_group": "I4/mmm", "property": "relaxed structure and ground state", "method": {"name": "PBE+D3", "program": "dft", "in_general": "The crystal is relaxed with density functional theory in a plane-wave PAW code, using PBE+D3, with spin. That is PBE, a GGA functional, with the D3(BJ) correction for dispersion forces. DFT starts from a learned potential's guess (PET-MAD or PET-OMat) where that lies near the starting structure, and from the starting structure too where the guess goes far. A few collinear magnetic orders are tried wherever a moment survives, and the relaxation keeps the starting symmetry unless such an order lowers it. All this is at 0 K, for perfectly ordered crystals, without zero-point energy, spin–orbit coupling or a Hubbard U."}, "values": {"volume_Å3_per_atom": 20.41, "density_g_per_cm3": 13.1, "formation_energy_eV_per_atom": -0.877, "band_gap_eV": 0.0, "magnetic_order": "none"}, "structure": {"cell": {"a": 3.691, "c": 8.989}, "sites": [["Y", "2a", 0, 0, 0], ["Au", "4e", 0, 0, 0.3342]], "relaxed_in": "PBE+D3", "starting_structure": "a calculated one from the Materials Project", "before_relaxation": {"space_group": "I4/mmm", "cell": {"a": 3.723, "c": 9.031}, "sites": [["Y", "2a", 0, 0, 0], ["Au", "4e", 0, 0, 0.3349]]}}, "notes_on_the_results": {"notes": ["Relaxed YAu₂: space group I4/mmm, 3 atoms in the primitive cell, 20.41 Å³ per atom, 13.10 g/cm³", "Neighbours: Y has 10 Au (2 at 3.00 and 8 at 3.01 Å) and 4 Y at 3.69 Å. Au has 5 Au (1 at 2.98 and 4 at 3.02 Å) and 5 Y (1 at 3.00 and 4 at 3.01 Å).", "Formation energy: −0.877 eV per atom, from hcp Y (space group P6_3/mmc) and fcc Au (space group Fm-3m).", "Magnetism: no moments. No lower state came from starting with parallel spins.", "Band gap (PBE+D3): none, so it is a metal. The density of states at the Fermi level, averaged over about 0.1 eV, is 0.36 per eV per atom."]}, "run_times": {"this_calculation": ["PBE+D3 single point, 4 runs (3 atoms): from 3 s (147 k-points, spin-polarised) to 4 s (512 k-points, spin-polarised, light settings) on 4 vCPUs (AMD EPYC), summing to 13 s.", "PBE+D3 relaxation, 2 runs (3 atoms): 5 s (576 k-points, 6 steps) and 10 s (3,888 k-points, 4 steps) on 4 vCPUs (AMD EPYC).", "PBE+D3 single point with band energies (3 atoms, 864 k-points, bands at 336 k-points): 7 s on 4 vCPUs (AMD EPYC).", "s-dftd3, D3 dispersion energies at several volumes (3 atoms): 1 s on 4 vCPUs (Intel Xeon).", "Together these used 2.4 vCPU-minutes."]}}